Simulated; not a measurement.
{"formula": "Cu3PSe4", "space_group": "Pmn2_1", "property": "effective masses", "method": {"name": "r²SCAN without spin–orbit coupling or phonons, as the bare bands' conductivity masses, averaged over each edge's carriers at 300 K", "program": "The DFT code and BoltzTraP2 26.3.1"}, "notes": ["A carrier's mass is the harmonic mean over directions.", "The distance to the next band is the least at one k-point, among the states within 0.1 eV of the edge.", "A density-of-states mass gives the effective density of states at 300 K, and can lie under the conductivity mass where a band isn't parabolic.", "The remaining notes are on the crystal's structure and ground state.", "r²SCAN puts Cu's and Ag's filled d levels too high, so such a compound's gap is typically 0.6 to 1.1 eV too narrow, and can close."], "caution": "Some of these results are doubtful; see the notes after them.", "values": {"electron_mass_mₑ": 0.13, "electron_masses_by_direction_mₑ": {"along a": 0.11, "along b": 0.13, "along c": 0.16}, "electron_density_of_states_mass_mₑ": 0.11, "effective_density_of_conduction_states_at_300_K_per_cm3": 9.4e+17, "conduction_bottom_at": "Γ", "distance_to_the_next_conduction_band_eV": 0.32, "hole_mass_mₑ": 0.68, "hole_masses_by_direction_mₑ": {"along a": 0.35, "along b": 1.1, "along c": 1.4}, "hole_density_of_states_mass_mₑ": 0.87, "effective_density_of_valence_states_at_300_K_per_cm3": 2e+19, "valence_top_at": "Γ", "distance_to_the_next_valence_band_eV": 0.01}, "structure": {"cell": {"a": 7.675, "b": 6.667, "c": 6.377}, "sites": [["Cu", "2a", 0, 0.1538, 0], ["Cu", "4b", 0.2465, 0.3242, 0.4897], ["P", "2a", 0, 0.8275, 0.4989], ["Se", "2a", 0, 0.1453, 0.6231], ["Se", "2a", 0, 0.8214, 0.1424], ["Se", "4b", 0.2427, 0.6639, 0.6168]], "relaxed_in": "r²SCAN", "starting_structure": "a measured one from the Crystallography Open Database"}, "ground_state": {"method": "r²SCAN", "program": "dft", "energy_above_hull_meV_per_atom": 0, "magnetic_order": "none"}, "notes_on_the_results": {"notes": ["The gap of these bands, 0.34 eV, is well under HSE06's with spin–orbit coupling, 1.04, so a light band's mass is probably too light."], "on_the_method": {"known_error": "These bands' gap is far from HSE06's, which our tests don't cover, and a light band's mass can then be off by a factor of two or more."}}, "run_times": {"this_property": ["r²SCAN single point with band energies, 6 runs (16 atoms, 72 k-points): from 16 s (bands at 39 k-points) to 2.1 min (bands at 253 k-points) on 16 vCPUs, summing to 8.1 min.", "BoltzTraP2, band interpolation and Boltzmann transport (16 atoms, 6 bands, 551 irreducible k-points): 11 s on 4 vCPUs (Intel Xeon).", "Together these used 2.2 vCPU-hours."]}}